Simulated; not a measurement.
{"formula": "Y3MgCu2", "space_group": "P4/mmm", "property": "relaxed structure and formation energy", "method": {"name": "r²SCAN", "program": "dft", "known_error": "On alloys and other crystals with few anions or none in our tests, it missed measured formation enthalpies by 0.05 eV per atom and volumes by 1.5% on average. Its competing phases and elements may have used any of our builds. Put on one zero, their energies agreed within 0.13 meV per atom in nine of ten, but about one magnetic run in fifty ended in another state."}, "notes": ["A learned potential took the relaxation's first steps, and DFT finished it. No distortion of lower symmetry was looked for, except any that an order of spins or orbitals brings, so the crystal may be unstable against one.", "The hull is built from a list of measured and predicted phases of these elements, in the same method. Most of those were relaxed by a learned potential and then loosely by DFT, which in a few left the potential's cell as it was.", "In our tests the cohesive energies of 22 transition metals missed by 0.4 eV per atom on average, and a compound carries its elements' errors in proportion.", "The states at the Fermi level are averaged over about 0.1 eV.", "A label such as Y1 counts that element's sites, in the structure's order.", "The formation energy is relative to hcp Y (ferromagnetic in r²SCAN, unlike the real metal; the moments lower that metal by about 40 meV per Y atom), hcp Mg and fcc Cu.", "Our list of phases has no other structure of this formula, so none was compared."], "values": {"formation_energy_eV_per_atom": -0.179, "energy_above_hull_meV_per_atom": 20, "cohesive_energy_eV_per_atom": 3.82, "band_gap_eV": 0.0, "states_at_fermi_level_per_eV_per_atom": 0.62, "unenhanced_sommerfeld_coefficient_mJ_per_K2_per_mol_of_atoms": 1.46, "density_g_per_cm3": 4.99, "volume_Å3_per_atom": 23.18, "magnetic_order": "none", "dimensions_of_bonding": 3, "is_polar": false, "nearest_neighbours_Å": {"Y–Cu": 2.95, "Y–Mg": 3.39}, "neighbours": {"Y1": "8 Cu at 3.04 Å and 6 Y (2 at 3.41 and 4 at 3.48 Å)", "Y2": "4 Cu at 2.95 Å, 4 Mg at 3.39 Å and 5 Y (1 at 3.41 and 4 at 3.48 Å)", "Mg": "8 Y at 3.39 Å and 4 Mg at 3.48 Å", "Cu": "8 Y (4 at 2.95 and 4 at 3.04 Å) and 5 Cu (4 at 3.48 and 1 at 3.57 Å)"}, "shortest_distances_of_other_pairs_Å": {"Mg–Cu": 3.95}, "lowest_mixture_of_other_formulas": [{"formula": "YCu", "space_group": "Pnma", "share_of_atoms": 0.667, "formation_energy_eV_per_atom": -0.242, "structure_is_from": "the Materials Project"}, {"formula": "YMg", "space_group": "Pm-3m", "share_of_atoms": 0.333, "formation_energy_eV_per_atom": -0.112, "structure_is_from": "the Materials Project"}], "energy_above_that_mixture_meV_per_atom": 20}, "structure": {"cell": {"a": 3.482, "c": 11.475}, "sites": [["Y", "1a", 0, 0, 0], ["Y", "2g", 0, 0, 0.2972], ["Mg", "1d", 0.5, 0.5, 0.5], ["Cu", "2h", 0.5, 0.5, 0.1555]], "relaxed_in": "r²SCAN", "before_relaxation": {"source": "a calculated one from the Alexandria database", "space_group": "P4/mmm", "cell": {"a": 3.503, "c": 11.441}, "sites": [["Y", "1a", 0, 0, 0], ["Y", "2g", 0, 0, 0.3001], ["Mg", "1d", 0.5, 0.5, 0.5], ["Cu", "2h", 0.5, 0.5, 0.1566]]}}, "notes_on_the_results": {"notes": ["The relaxed crystal is itself among the listed phases, one from Alexandria.", "No lower state came from starting with parallel or opposed spins."]}, "run_times": {"relaxation_and_ground_state": ["The learned potential PET-MAD, first guess at the structure, which DFT may not use (6 atoms): 18 s on 4 vCPUs (AMD EPYC).", "r²SCAN single point, 12 runs: from 8 s (6 atoms, 256 k-points, light settings) to 29 s (12 atoms, 128 k-points, spin-polarised, light settings) on 4 vCPUs (AMD EPYC), summing to 3.0 min.", "r²SCAN relaxation (6 atoms, 288 k-points, 5 steps): 20 s on 4 vCPUs (AMD EPYC).", "r²SCAN single point with band energies (6 atoms, 324 k-points, bands at 156 k-points): 21 s on 4 vCPUs (AMD EPYC).", "Together these used 16 vCPU-minutes."]}}